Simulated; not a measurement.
{"material": "amorphous Y₀.₈Al₀.₂O₁.₅ on SiGe", "family": "amorphous insulators on silicon, germanium and other cubic channels", "design": {"channel": "SiGe", "host": "Y", "guest": "Al", "share": 0.2, "nitrogen": 0}, "what": "one periodic stack of amorphous Y₀.₈Al₀.₂O₁.₅ and SiGe(001), with two interfaces", "formula": "Al10Y40Ge44O91Si44", "method": "A stack is periodic, with two abrupt interfaces on SiGe(001), and has no native oxide, interlayer, hydrogen or fixed charge. The insulator has just enough extra anions to take the electrons of the faces' cut bonds. The channel is an unstrained, ordered cell of eight atoms, and not a random alloy. The insulator was melted and quenched between the faces by the learned potential PET-MAD, with every mass set to 25 u, under restraints that keep the channel whole, its back bonds free of anions, the anions apart and the film unpolarised. Then r²SCAN relaxed it for up to about eight steps at one k-point, with the channel's inner planes held, and lined up the two sides by the potentials at their atoms. The insulator's edges are medians over 6 cells of the glass alone, which PET-MAD quenched and r²SCAN relaxed. They are from PBE0 with 1/ε∞ of exact exchange, in one snapshot of PET-MAD's zero-point and 300 K vibrations. The channel's edges are HSE06's at r²SCAN's lattice, with the valence edge raised as spin–orbit coupling raises r²SCAN's. The code is our DFT code, but for the channel's lattice and spin–orbit shift and the glass's ε∞, which are VASP's.", "check_against_measurements": {"summary": "This method failed its check, against internal photoemission from one group on 12 channels and photoemission from seven groups on silicon. Between channels, a change in the insulator's conduction edge over the channel's valence edge was 0.68 eV off (root mean square), where 0.5 was allowed and predicting no change gives 0.70. A change of insulator was 0.69 eV off for electrons, against 0.64, and 0.87 for holes, against 0.92. Without silica, both were about twice as far off as predicting no change. Against internal photoemission, the conduction edges of insulators other than silica lay 0.5 eV too low on silicon, on average, and 0.5 eV too high on germanium. Barriers for holes were 0.7 eV too high on average, and Al₂O₃'s and HfO₂'s on silicon 0.9 to 2.3 eV too high. Nine of the alloy channels weren't compared, SiGe among them. The channel's gap, which the barrier for electrons subtracts, is unchecked, as are the density, the permittivity and the bonds.", "properties": {}}, "caveats": ["The potential feels no long-range field, and it sets where the ions near the interface end up, and so the interface's dipole. Melting eight pairs again in r²SCAN moved their mean barriers by up to 0.7 eV, and the standard errors leave that out.", "A stack has a gap if r²SCAN gives it over 0.3 eV at its one k-point. The others are averaged in, and the mean is unsound if they are the majority.", "By our own rule, a cell is partly crystallised if its cations' strongest Bragg peak is over half a perfect crystal's. Glassy ones have 0.15 to 0.4 of it, and some lie between.", "The hybrid's gaps of these glasses can miss those of real films by about 2 eV either way. Silica's is 9.9 eV against a measured 8.9 (Afanas'ev and Stesmans, 2000)."], "this_stack": {"electron_barrier_ev": 2.553, "hole_barrier_ev": 2.663, "r2scan_gap_at_one_k_point_ev": 0.971}, "mean_of_all_stacks": {"electron_barrier_ev": 2.325, "hole_barrier_ev": 2.889, "percent_with_a_gap": 80.0}, "partly_crystallised": false, "strongest_bragg_peak_of_the_cations": 0.206, "mean_atom_of_the_channel_faces": {"bonds_to_insulator_anions": 2.062, "bonds_to_insulator_cations": 0.0, "bonds_along_the_face": 0.0, "share_with_under_four_bonds": 0.0}, "largest_force_left_ev_angstrom": 0.112, "quench_ps": 13.8, "structure_from_learned_potential": {"lattice_angstrom": [[11.106, 0.0, 0.0], [0.0, 11.106, 0.0], [0.0, 0.0, 32.084]], "sites_fractional": [["Si", 0.0171, 0.0178, 0.4339], ["Ge", 0.2406, 0.213, 0.4414], ["Si", 0.0187, 0.5105, 0.4363], ["Ge", 0.219, 0.7333, 0.4403], ["Si", 0.52, 0.0129, 0.4294], ["Ge", 0.7279, 0.2418, 0.4331], ["Si", 0.5183, 0.5, 0.4335], ["Ge", 0.7162, 0.7237, 0.4362], ["Si", 0.129, 0.3687, 0.3963], ["Ge", 0.3757, 0.1191, 0.3893], ["Si", 0.1185, 0.8747, 0.3916], ["Ge", 0.3723, 0.6203, 0.396], ["Si", 0.6204, 0.3757, 0.3864], ["Ge", 0.8807, 0.128, 0.3915], ["Si", 0.6198, 0.8686, 0.3893], ["Ge", 0.8788, 0.6191, 0.3922], ["Si", 0.0046, 0.2534, 0.3485], ["Ge", 0.2447, 0.9957, 0.3467], ["Si", 0.9997, 0.7499, 0.3478], ["Ge", 0.2468, 0.4972, 0.3495], ["Si", 0.4984, 0.2476, 0.3459], ["Ge", 0.7496, 0.9998, 0.3478], ["Si", 0.495, 0.744, 0.348], ["Ge", 0.7487, 0.501, 0.346], ["Si", 0.1223, 0.125, 0.3029], ["Ge", 0.3778, 0.375, 0.3029], ["Si", 0.1223, 0.625, 0.3029], ["Ge", 0.3778, 0.875, 0.3029], ["Si", 0.6223, 0.125, 0.3029], ["Ge", 0.8778, 0.375, 0.3029], ["Si", 0.6223, 0.625, 0.3029], ["Ge", 0.8778, 0.875, 0.3029], ["Si", 0.0027, 0.0, 0.2596], ["Ge", 0.2472, 0.25, 0.2596], ["Si", 0.0027, 0.5, 0.2596], ["Ge", 0.2472, 0.75, 0.2596], ["Si", 0.5027, 0.0, 0.2596], ["Ge", 0.7472, 0.25, 0.2596], ["Si", 0.5027, 0.5, 0.2596], ["Ge", 0.7472, 0.75, 0.2596], ["Si", 0.1223, 0.375, 0.2163], ["Ge", 0.3778, 0.125, 0.2163], ["Si", 0.1223, 0.875, 0.2163], ["Ge", 0.3778, 0.625, 0.2163], ["Si", 0.6223, 0.375, 0.2163], ["Ge", 0.8778, 0.125, 0.2163], ["Si", 0.6223, 0.875, 0.2163], ["Ge", 0.8778, 0.625, 0.2163], ["Si", 0.0027, 0.25, 0.1731], ["Ge", 0.2472, 0.0, 0.1731], ["Si", 0.0027, 0.75, 0.1731], ["Ge", 0.2472, 0.5, 0.1731], ["Si", 0.5027, 0.25, 0.1731], ["Ge", 0.7472, 0.0, 0.1731], ["Si", 0.5027, 0.75, 0.1731], ["Ge", 0.7472, 0.5, 0.1731], ["Si", 0.1223, 0.125, 0.1298], ["Ge", 0.3778, 0.375, 0.1298], ["Si", 0.1223, 0.625, 0.1298], ["Ge", 0.3778, 0.875, 0.1298], ["Si", 0.6223, 0.125, 0.1298], ["Ge", 0.8778, 0.375, 0.1298], ["Si", 0.6223, 0.625, 0.1298], ["Ge", 0.8778, 0.875, 0.1298], ["Si", 0.0029, 0.002, 0.0863], ["Ge", 0.2471, 0.2492, 0.0834], ["Si", 0.0061, 0.4983, 0.086], ["Ge", 0.2544, 0.7442, 0.0863], ["Si", 0.5013, 0.0058, 0.0876], ["Ge", 0.7443, 0.2516, 0.0859], ["Si", 0.5025, 0.5003, 0.0849], ["Ge", 0.7479, 0.7505, 0.0863], ["Si", 0.122, 0.3775, 0.0395], ["Ge", 0.3892, 0.1311, 0.0404], ["Si", 0.1347, 0.8799, 0.0459], ["Ge", 0.3885, 0.6263, 0.0396], ["Si", 0.6134, 0.3729, 0.0398], ["Ge", 0.8993, 0.1488, 0.0442], ["Si", 0.6277, 0.8883, 0.0461], ["Ge", 0.8869, 0.6296, 0.0428], ["Si", 0.9987, 0.3014, 0.9854], ["Ge", 0.2833, 0.9781, 0.0005], ["Si", 0.0393, 0.7413, 0.0038], ["Ge", 0.2441, 0.5146, 0.9943], ["Si", 0.5227, 0.2302, 0.9915], ["Ge", 0.7445, 0.0374, 0.0056], ["Si", 0.4983, 0.7801, 0.0026], ["Ge", 0.7633, 0.488, 0.0002], ["Y", 0.883, 0.8662, 0.8437], ["O", 0.9807, 0.3415, 0.8616], ["O", 0.0441, 0.3761, 0.9446], ["O", 0.6306, 0.0061, 0.5375], ["Y", 0.2073, 0.8144, 0.5546], ["Y", 0.609, 0.4397, 0.5232], ["O", 0.463, 0.2666, 0.9472], ["O", 0.5765, 0.3408, 0.8235], ["Al", 0.2077, 0.4155, 0.774], ["O", 0.8704, 0.1397, 0.7791], ["Al", 0.2821, 0.9691, 0.7055], ["O", 0.0814, 0.8136, 0.6206], ["Y", 0.7067, 0.0726, 0.896], ["O", 0.4868, 0.6404, 0.7507], ["O", 0.0616, 0.1756, 0.6277], ["O", 0.5181, 0.008, 0.8972], ["O", 0.0993, 0.5307, 0.7743], ["O", 0.0686, 0.8626, 0.8809], ["O", 0.1157, 0.1114, 0.4537], ["O", 0.9839, 0.7995, 0.961], ["Y", 0.1993, 0.7073, 0.663], ["Y", 0.5454, 0.3844, 0.89], ["Al", 0.709, 0.3533, 0.673], ["Y", 0.7814, 0.7772, 0.9599], ["O", 0.8426, 0.7145, 0.6258], ["O", 0.243, 0.7453, 0.7983], ["O", 0.6112, 0.6026, 0.4558], ["O", 0.7893, 0.5067, 0.8661], ["O", 0.0941, 0.3423, 0.5383], ["O", 0.1581, 0.8704, 0.7165], ["O", 0.2705, 0.4946, 0.9408], ["O", 0.6305, 0.1332, 0.9822], ["O", 0.1041, 0.533, 0.657], ["O", 0.9485, 0.7079, 0.8184], ["O", 0.3058, 0.7729, 0.8924], ["Y", 0.1341, 0.4743, 0.5926], ["O", 0.2417, 0.0239, 0.9499], ["O", 0.1739, 0.2781, 0.8014], ["Y", 0.5086, 0.7962, 0.7093], ["O", 0.6123, 0.1227, 0.4454], ["Y", 0.5457, 0.8379, 0.5219], ["O", 0.3095, 0.2098, 0.491], ["O", 0.3406, 0.0592, 0.8321], ["O", 0.2497, 0.6517, 0.5941], ["O", 0.2593, 0.3251, 0.6071], ["O", 0.9369, 0.9549, 0.4686], ["Al", 0.761, 0.0053, 0.7733], ["O", 0.5818, 0.7456, 0.9626], ["O", 0.7419, 0.7756, 0.4898], ["O", 0.8292, 0.4538, 0.6767], ["O", 0.0132, 0.2786, 0.6969], ["Y", 0.0087, 0.17, 0.8317], ["O", 0.3981, 0.6128, 0.6688], ["O", 0.4727, 0.4916, 0.5681], ["O", 0.7424, 0.293, 0.4848], ["O", 0.7529, 0.5538, 0.9461], ["O", 0.9421, 0.467, 0.4763], ["Y", 0.4481, 0.6529, 0.604], ["O", 0.8681, 0.4208, 0.7715], ["O", 0.3532, 0.8548, 0.6658], ["O", 0.6467, 0.7964, 0.6618], ["O", 0.6219, 0.334, 0.7183], ["Y", 0.5047, 0.1539, 0.5111], ["O", 0.609, 0.2676, 0.557], ["O", 0.6279, 0.7341, 0.5754], ["O", 0.7851, 0.5042, 0.5417], ["Y", 0.8583, 0.3783, 0.9109], ["O", 0.5502, 0.5935, 0.882], ["Y", 0.014, 0.0588, 0.733], ["Y", 0.9545, 0.5144, 0.823], ["Al", 0.2517, 0.1362, 0.7862], ["O", 0.2078, 0.1099, 0.7327], ["Al", 0.9428, 0.2714, 0.6466], ["O", 0.1351, 0.6433, 0.9846], ["O", 0.8558, 0.358, 0.9855], ["O", 0.2567, 0.7801, 0.4902], ["Y", 0.2319, 0.8922, 0.8396], ["Y", 0.5135, 0.996, 0.7996], ["O", 0.1101, 0.547, 0.8713], ["Y", 0.3534, 0.1253, 0.8994], ["Y", 0.7243, 0.294, 0.7758], ["O", 0.7508, 0.7644, 0.8936], ["O", 0.2409, 0.4056, 0.7215], ["O", 0.4033, 0.8375, 0.5685], ["O", 0.7011, 0.2661, 0.9017], ["Y", 0.462, 0.3212, 0.6071], ["O", 0.122, 0.0302, 0.8015], ["O", 0.5507, 0.1023, 0.6397], ["Y", 0.5011, 0.1524, 0.7063], ["Y", 0.2065, 0.1929, 0.556], ["Y", 0.8322, 0.9598, 0.5245], ["O", 0.3734, 0.3078, 0.8668], ["O", 0.791, 0.9405, 0.5997], ["Y", 0.4919, 0.8077, 0.8984], ["Al", 0.715, 0.8067, 0.6132], ["Y", 0.0477, 0.0271, 0.9253], ["O", 0.3995, 0.1506, 0.5682], ["O", 0.9596, 0.8197, 0.5475], ["Y", 0.1439, 0.6897, 0.9117], ["O", 0.6752, 0.8847, 0.7445], ["O", 0.3917, 0.8648, 0.9832], ["Al", 0.9697, 0.7364, 0.5948], ["Al", 0.7043, 0.612, 0.8912], ["O", 0.4019, 0.2049, 0.7746], ["O", 0.7826, 0.9721, 0.9548], ["Y", 0.9896, 0.4791, 0.7141], ["O", 0.1885, 0.0001, 0.5775], ["O", 0.9327, 0.3738, 0.6031], ["O", 0.484, 0.4095, 0.4707], ["O", 0.152, 0.1596, 0.8882], ["Y", 0.4074, 0.6503, 0.8097], ["O", 0.417, 0.3085, 0.6749], ["O", 0.0937, 0.6278, 0.4555], ["O", 0.7884, 0.2241, 0.6516], ["O", 0.4725, 0.8257, 0.831], ["O", 0.6311, 0.4237, 0.632], ["Y", 0.0667, 0.7495, 0.765], ["Y", 0.8266, 0.8208, 0.7018], ["O", 0.9043, 0.0568, 0.8779], ["Y", 0.2137, 0.257, 0.6743], ["O", 0.9906, 0.6, 0.5693], ["Y", 0.4301, 0.4715, 0.7134], ["Y", 0.7027, 0.1239, 0.5978], ["O", 0.6397, 0.1121, 0.7599], ["Y", 0.3891, 0.9986, 0.6136], ["O", 0.9619, 0.6825, 0.7147], ["O", 0.9272, 0.9763, 0.6794], ["O", 0.4186, 0.9655, 0.7378], ["Y", 0.8034, 0.5192, 0.6125], ["Y", 0.9983, 0.0007, 0.6143], ["Y", 0.8995, 0.6388, 0.5108], ["Al", 0.4229, 0.3175, 0.8122], ["O", 0.9031, 0.909, 0.7679], ["O", 0.3145, 0.0847, 0.6674], ["O", 0.8859, 0.1271, 0.5564], ["O", 0.9948, 0.1611, 0.9725], ["O", 0.7122, 0.9836, 0.8283], ["O", 0.3542, 0.4534, 0.7946], ["Y", 0.1722, 0.3738, 0.8913], ["O", 0.4679, 0.9654, 0.4737], ["Y", 0.9066, 0.3224, 0.5327]]}, "structure_after_r2scan": {"lattice_angstrom": [[11.106, 0.0, 0.0], [0.0, 11.106, 0.0], [0.0, 0.0, 32.084]], "sites_fractional": [["Si", 0.014, 0.0175, 0.4326], ["Ge", 0.2407, 0.2108, 0.4407], ["Si", 0.0204, 0.5112, 0.4349], ["Ge", 0.2219, 0.7335, 0.4377], ["Si", 0.522, 0.0092, 0.4277], ["Ge", 0.7229, 0.2403, 0.4318], ["Si", 0.5173, 0.5068, 0.4307], ["Ge", 0.7211, 0.726, 0.4333], ["Si", 0.1299, 0.367, 0.3961], ["Ge", 0.3761, 0.1178, 0.389], ["Si", 0.1172, 0.874, 0.3913], ["Ge", 0.3717, 0.6241, 0.3939], ["Si", 0.618, 0.3756, 0.3858], ["Ge", 0.8779, 0.1302, 0.3911], ["Si", 0.6239, 0.8692, 0.3873], ["Ge", 0.8801, 0.6181, 0.3912], ["Si", 0.0041, 0.2531, 0.348], ["Ge", 0.2439, 0.9947, 0.3463], ["Si", 0.9996, 0.7498, 0.347], ["Ge", 0.2466, 0.4964, 0.3487], ["Si", 0.4973, 0.2471, 0.3454], ["Ge", 0.7513, 0.0015, 0.3466], ["Si", 0.496, 0.7454, 0.3468], ["Ge", 0.7481, 0.4996, 0.3455], ["Si", 0.1223, 0.125, 0.3029], ["Ge", 0.3778, 0.375, 0.3029], ["Si", 0.1223, 0.625, 0.3029], ["Ge", 0.3778, 0.875, 0.3029], ["Si", 0.6223, 0.125, 0.3029], ["Ge", 0.8778, 0.375, 0.3029], ["Si", 0.6223, 0.625, 0.3029], ["Ge", 0.8778, 0.875, 0.3029], ["Si", 0.0027, 0.0, 0.2596], ["Ge", 0.2472, 0.25, 0.2596], ["Si", 0.0027, 0.5, 0.2596], ["Ge", 0.2472, 0.75, 0.2596], ["Si", 0.5027, 0.0, 0.2596], ["Ge", 0.7472, 0.25, 0.2596], ["Si", 0.5027, 0.5, 0.2596], ["Ge", 0.7472, 0.75, 0.2596], ["Si", 0.1223, 0.375, 0.2163], ["Ge", 0.3778, 0.125, 0.2163], ["Si", 0.1223, 0.875, 0.2163], ["Ge", 0.3778, 0.625, 0.2163], ["Si", 0.6223, 0.375, 0.2163], ["Ge", 0.8778, 0.125, 0.2163], ["Si", 0.6223, 0.875, 0.2163], ["Ge", 0.8778, 0.625, 0.2163], ["Si", 0.0027, 0.25, 0.1731], ["Ge", 0.2472, 0.0, 0.1731], ["Si", 0.0027, 0.75, 0.1731], ["Ge", 0.2472, 0.5, 0.1731], ["Si", 0.5027, 0.25, 0.1731], ["Ge", 0.7472, 0.0, 0.1731], ["Si", 0.5027, 0.75, 0.1731], ["Ge", 0.7472, 0.5, 0.1731], ["Si", 0.1223, 0.125, 0.1298], ["Ge", 0.3778, 0.375, 0.1298], ["Si", 0.1223, 0.625, 0.1298], ["Ge", 0.3778, 0.875, 0.1298], ["Si", 0.6223, 0.125, 0.1298], ["Ge", 0.8778, 0.375, 0.1298], ["Si", 0.6223, 0.625, 0.1298], ["Ge", 0.8778, 0.875, 0.1298], ["Si", 0.9992, 0.0038, 0.0866], ["Ge", 0.2462, 0.2505, 0.0838], ["Si", 0.0058, 0.4976, 0.0854], ["Ge", 0.2532, 0.7451, 0.0862], ["Si", 0.5008, 0.0057, 0.0876], ["Ge", 0.7445, 0.2503, 0.0854], ["Si", 0.5012, 0.5003, 0.0847], ["Ge", 0.7479, 0.7509, 0.0866], ["Si", 0.1211, 0.375, 0.0382], ["Ge", 0.3857, 0.1302, 0.0405], ["Si", 0.1294, 0.88, 0.0462], ["Ge", 0.3874, 0.6277, 0.0393], ["Si", 0.6121, 0.3719, 0.0393], ["Ge", 0.8979, 0.1488, 0.043], ["Si", 0.6271, 0.8867, 0.046], ["Ge", 0.8848, 0.6304, 0.0426], ["Si", 0.9905, 0.2978, 0.9854], ["Ge", 0.2785, 0.9767, 0.0012], ["Si", 0.0355, 0.7416, 0.0034], ["Ge", 0.2408, 0.5166, 0.9948], ["Si", 0.521, 0.2268, 0.9914], ["Ge", 0.7434, 0.0354, 0.0051], ["Si", 0.4951, 0.7819, 0.0025], ["Ge", 0.7619, 0.4877, 0.001], ["Y", 0.8801, 0.8539, 0.8438], ["O", 0.9844, 0.3324, 0.8627], ["O", 0.0404, 0.3863, 0.947], ["O", 0.6242, 0.9882, 0.538], ["Y", 0.2051, 0.8009, 0.5518], ["Y", 0.6029, 0.4223, 0.522], ["O", 0.4606, 0.2595, 0.9466], ["O", 0.5718, 0.3329, 0.822], ["Al", 0.2044, 0.403, 0.7722], ["O", 0.8669, 0.1302, 0.7785], ["Al", 0.2806, 0.9524, 0.7034], ["O", 0.0824, 0.7975, 0.6186], ["Y", 0.7057, 0.0622, 0.8954], ["O", 0.4764, 0.6293, 0.7471], ["O", 0.0597, 0.1633, 0.6237], ["O", 0.5161, 0.9978, 0.8931], ["O", 0.0977, 0.5201, 0.7726], ["O", 0.0651, 0.8513, 0.8801], ["O", 0.1149, 0.1103, 0.451], ["O", 0.9795, 0.799, 0.9607], ["Y", 0.2012, 0.6918, 0.6614], ["Y", 0.544, 0.375, 0.8892], ["Al", 0.7083, 0.3363, 0.6719], ["Y", 0.7766, 0.7722, 0.9607], ["O", 0.8412, 0.7016, 0.6241], ["O", 0.2374, 0.7379, 0.7975], ["O", 0.6121, 0.6099, 0.4509], ["O", 0.7948, 0.4982, 0.868], ["O", 0.0914, 0.3291, 0.5371], ["O", 0.1647, 0.8447, 0.7134], ["O", 0.2672, 0.4967, 0.9412], ["O", 0.6293, 0.131, 0.9816], ["O", 0.0965, 0.5228, 0.655], ["O", 0.9448, 0.697, 0.8169], ["O", 0.3054, 0.7705, 0.892], ["Y", 0.1316, 0.4622, 0.591], ["O", 0.235, 0.0237, 0.9508], ["O", 0.1675, 0.2641, 0.7976], ["Y", 0.5122, 0.7885, 0.7089], ["O", 0.61, 0.1204, 0.4453], ["Y", 0.5416, 0.821, 0.5194], ["O", 0.3086, 0.2011, 0.4904], ["O", 0.3367, 0.0476, 0.83], ["O", 0.2466, 0.6365, 0.5908], ["O", 0.2559, 0.3131, 0.6068], ["O", 0.935, 0.9582, 0.4685], ["Al", 0.7595, 0.9945, 0.7728], ["O", 0.5752, 0.7449, 0.9619], ["O", 0.7431, 0.7728, 0.4874], ["O", 0.8256, 0.4394, 0.6759], ["O", 0.0114, 0.2629, 0.6948], ["Y", 0.0083, 0.1608, 0.8316], ["O", 0.3902, 0.5869, 0.6642], ["O", 0.4697, 0.4752, 0.5675], ["O", 0.7435, 0.2931, 0.4826], ["O", 0.7494, 0.5516, 0.9474], ["O", 0.9446, 0.4681, 0.4752], ["Y", 0.4439, 0.6383, 0.6016], ["O", 0.8678, 0.408, 0.772], ["O", 0.3599, 0.837, 0.6639], ["O", 0.6477, 0.786, 0.6606], ["O", 0.6209, 0.3178, 0.7171], ["Y", 0.4956, 0.1317, 0.5119], ["O", 0.6016, 0.2495, 0.5548], ["O", 0.6275, 0.722, 0.5735], ["O", 0.7766, 0.4904, 0.5413], ["Y", 0.8583, 0.3624, 0.9118], ["O", 0.5531, 0.5819, 0.8829], ["Y", 0.0094, 0.0554, 0.7326], ["Y", 0.9557, 0.5037, 0.8231], ["Al", 0.2488, 0.1234, 0.7846], ["O", 0.2076, 0.0914, 0.731], ["Al", 0.9414, 0.256, 0.6444], ["O", 0.1349, 0.6469, 0.9846], ["O", 0.8487, 0.3572, 0.986], ["O", 0.2656, 0.7744, 0.4877], ["Y", 0.2255, 0.8832, 0.8392], ["Y", 0.512, 0.9844, 0.8001], ["O", 0.1167, 0.539, 0.8697], ["Y", 0.3502, 0.115, 0.8984], ["Y", 0.721, 0.2845, 0.7757], ["O", 0.749, 0.7563, 0.894], ["O", 0.237, 0.3928, 0.7195], ["O", 0.4006, 0.8226, 0.5662], ["O", 0.6982, 0.2553, 0.8992], ["Y", 0.4586, 0.3057, 0.6065], ["O", 0.117, 0.0197, 0.8], ["O", 0.5486, 0.0874, 0.6393], ["Y", 0.5017, 0.1383, 0.7065], ["Y", 0.1997, 0.179, 0.5572], ["Y", 0.829, 0.9479, 0.5238], ["O", 0.3698, 0.2974, 0.8661], ["O", 0.7912, 0.9284, 0.5986], ["Y", 0.4941, 0.7952, 0.8956], ["Al", 0.7145, 0.7939, 0.6116], ["Y", 0.0417, 0.0185, 0.925], ["O", 0.3923, 0.1345, 0.5685], ["O", 0.9555, 0.8049, 0.5461], ["Y", 0.1458, 0.6811, 0.9115], ["O", 0.6739, 0.8759, 0.7429], ["O", 0.3875, 0.8661, 0.9838], ["Al", 0.9694, 0.721, 0.5935], ["Al", 0.7069, 0.6017, 0.8931], ["O", 0.398, 0.1955, 0.7735], ["O", 0.7791, 0.967, 0.9546], ["Y", 0.986, 0.4672, 0.7131], ["O", 0.1806, 0.9841, 0.5741], ["O", 0.9286, 0.3599, 0.6016], ["O", 0.479, 0.423, 0.469], ["O", 0.1511, 0.1461, 0.8861], ["Y", 0.3991, 0.6394, 0.8065], ["O", 0.4135, 0.289, 0.6742], ["O", 0.102, 0.625, 0.452], ["O", 0.7882, 0.2076, 0.6506], ["O", 0.4742, 0.8092, 0.8282], ["O", 0.6303, 0.4026, 0.6303], ["Y", 0.0626, 0.7385, 0.7634], ["Y", 0.8265, 0.8119, 0.7008], ["O", 0.9015, 0.0446, 0.8762], ["Y", 0.2115, 0.241, 0.6727], ["O", 0.984, 0.5839, 0.5681], ["Y", 0.4257, 0.4561, 0.7113], ["Y", 0.701, 0.111, 0.5965], ["O", 0.6369, 0.1011, 0.7606], ["Y", 0.3921, 0.9805, 0.6127], ["O", 0.9523, 0.6682, 0.7148], ["O", 0.9333, 0.9652, 0.6786], ["O", 0.4191, 0.9561, 0.7355], ["Y", 0.8013, 0.5054, 0.6118], ["Y", 1.0, 0.9845, 0.6135], ["Y", 0.8856, 0.6278, 0.5112], ["Al", 0.4184, 0.3071, 0.8116], ["O", 0.901, 0.8999, 0.7655], ["O", 0.3002, 0.0638, 0.6629], ["O", 0.8755, 0.1194, 0.554], ["O", 0.9737, 0.1734, 0.9591], ["O", 0.7108, 0.9695, 0.8273], ["O", 0.3497, 0.4416, 0.7931], ["Y", 0.1686, 0.3684, 0.8942], ["O", 0.4714, 0.9537, 0.471], ["Y", 0.904, 0.3125, 0.5315]]}, "definitions": "The barrier for holes is the channel's valence edge less the insulator's, and that for electrons is the insulator's conduction edge less the channel's. By our own rule, the glass's valence edge passes over one filled level for every 20 anions, which in oxides usually puts it 0.2 to 0.7 eV under the highest, and with nitrogen can put it further. Its conduction edge passes over up to as many empty levels that are spread over fewer than ten atoms.", "run_times": ["r²SCAN and HSE06 on the channel's crystal in our DFT code (8 atoms): 40 s on 16 vCPUs (AMD EPYC).", "melt, quench and vibrations of the glass with PET-MAD, 6 runs (100 atoms): 1,628 to 1,835 s each on 4 vCPUs (AMD EPYC, Intel Xeon).", "r²SCAN relaxation of the glass in our DFT code, 6 runs (100 atoms): 88 to 340 s each on 16 vCPUs (AMD EPYC, Intel Xeon).", "levels of the glass in our DFT code, once with HSE06 and twice with dielectric-dependent PBE0, 6 runs (100 atoms): 212 to 380 s each on 16 vCPUs (AMD EPYC, Intel Xeon).", "melt and quench of the insulator on the channel with PET-MAD, 10 runs (229 atoms): 735 to 2,636 s each on 16 vCPUs (AMD EPYC, Intel Xeon).", "r²SCAN relaxation of the stack in our DFT code, 10 runs (229 atoms): 164 to 574 s each on 16 vCPUs (AMD EPYC, Intel Xeon)."]}